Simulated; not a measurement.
{"formula": "Hf3VP4", "space_group": "P3m1", "property": "electric field gradients and quadrupole couplings", "method": {"name": "r²SCAN", "program": "dft", "known_error": "In our tests on 74 crystals, none a known magnet or with a U, 83 quadrupole couplings lay typically 10% from the measured ones, but small ones can be far off, and in four salts with nearly degenerate d orbitals Fe's Mössbauer splittings were mostly 1.6 to 3 times too large."}, "notes": ["The gradients are for atoms at rest. Vzz is the tensor's principal value of largest size. A coupling is the size of eQVzz/h, for the isotope's tabulated quadrupole moment Q (Stone, IAEA, INDC(NDS)-0833, 2021). A site's number counts its element's sites in the structure's order.", "Spin–orbit coupling is left out, which can move the gradients at and beside Hf. In our tests it moved some heavy elements' by next to nothing, and Bi's in Bi₂Se₃ by over half.", "The gradients are those of the magnetic state, whose order, uneven filling of the orbitals or slight distortion can give a site a gradient or an asymmetry that the structure's symmetry forbids. Where it makes a site's atoms differ, the largest is given. An NQR line leaves out the hyperfine field of that order, which would split it.", "The remaining notes are on the crystal's structure and ground state.", "r²SCAN can give a metal moments that are too large, or that the real one lacks, and can choose the wrong order."], "caution": "Some of these results are doubtful; see the notes after them.", "structure": {"cell": {"a": 3.647, "c": 11.959}, "sites": [["Hf", "1a", 0, 0, 0], ["Hf", "1a", 0, 0, 0.2762], ["Hf", "1b", "1/3", "2/3", 0.5212], ["V", "1b", "1/3", "2/3", 0.7799], ["P", "1a", 0, 0, 0.6566], ["P", "1b", "1/3", "2/3", 0.1382], ["P", "1c", "2/3", "1/3", 0.3979], ["P", "1c", "2/3", "1/3", 0.8782]], "relaxed_in": "r²SCAN", "starting_structure": "a calculated one from the Open Quantum Materials Database"}, "values": {"sites": {"Hf1": {"Vzz_1e21_V_per_m2": -6.74, "asymmetry": 0.14, "isotope": "177Hf", "quadrupole_coupling_size_MHz": 549, "highest_NQR_line_MHz": 117}, "Hf2": {"Vzz_1e21_V_per_m2": -8.67, "asymmetry": 0.11, "isotope": "177Hf", "quadrupole_coupling_size_MHz": 707, "highest_NQR_line_MHz": 151}, "Hf3": {"Vzz_1e21_V_per_m2": -7.97, "asymmetry": 0.15, "isotope": "177Hf", "quadrupole_coupling_size_MHz": 649, "highest_NQR_line_MHz": 139}, "V": {"Vzz_1e21_V_per_m2": 2.42, "asymmetry": 0.6, "Vzz_axis": "towards a neighbouring P", "isotope": "51V", "quadrupole_coupling_size_MHz": 3.05, "highest_NQR_line_MHz": 0.628}, "P1": {"Vzz_1e21_V_per_m2": -0.32, "asymmetry": 0.98}, "P2": {"Vzz_1e21_V_per_m2": -0.26, "asymmetry": 0.29}, "P3": {"Vzz_1e21_V_per_m2": 1.04, "asymmetry": 0.39}, "P4": {"Vzz_1e21_V_per_m2": 1.89, "asymmetry": 0.01}}}, "ground_state": {"method": "r²SCAN", "program": "dft", "energy_above_hull_meV_per_atom": 35, "magnetic_order": "antiferromagnetic"}, "notes_on_the_results": {"notes": ["By Löwdin's projections, V's d orbitals hold 3.93 electrons, and dxy + dx²−y² − (dxz + dyz)/2 − dz² is +0.15, with z along the axis of Vzz. These counts move charge from anions to cations, so they compare only between sites with like neighbours, and to about 0.03 electron. A positive imbalance makes Vzz more positive, but uneven p orbitals, which aren't counted, often outweigh it.", "At Hf1, Hf2, Hf3, P1, P2, P3 and P4, a coarser mesh of k-points may change the gradient by up to a quarter, or by 0.04 × 10²¹ V/m² where it is small.", "Where the asymmetry is near 1, Vzz's sign and axis say little.", "The remaining notes are on the crystal's structure and ground state.", "In its magnetic order, a distortion strains the crystal by up to 0.7% and shifts atoms by up to 0.03 Å, which is averaged out in the structure that is given."]}, "run_times": {"this_property": ["r²SCAN single point with electric field gradients, 2 runs (16 atoms, spin-polarised): 1.9 min (405 k-points) and 3.5 min (784 k-points) on 16 vCPUs (AMD EPYC).", "r²SCAN single point (16 atoms, 405 k-points, spin-polarised): 1.9 min on 16 vCPUs (AMD EPYC).", "Together these used 1.9 vCPU-hours."]}}